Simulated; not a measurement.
{"formula": "C17H10Br2F2N6", "space_group": "P2_1/m", "property": "effective masses", "method": {"name": "r²SCAN+rVV10 without spin–orbit coupling or phonons, as the bare bands' conductivity masses, averaged over each edge's carriers at 300 K", "program": "The DFT code and BoltzTraP2 26.3.1", "known_error": "We have no test on crystals of molecules or on bands as narrow as its electrons', whose masses depend strongly on the functional, and whose real carriers often hop as small polarons."}, "notes": ["A carrier's mass is the harmonic mean over directions.", "The distance to the next band is the least at one k-point, among the states within 0.1 eV of the edge.", "A density-of-states mass gives the effective density of states at 300 K, and can lie under the conductivity mass where a band isn't parabolic.", "Values are capped at 50 mₑ. A heavier mass is only rough, and the interpolation's noise can make it far too light.", "Coordinates of k are in the reciprocal axes of the conventional cell.", "The remaining notes are on the crystal's structure and ground state.", "In a crystal of molecules, the gap in r²SCAN+rVV10 was typically 35 to 45% narrower than by G₀W₀ in our tests."], "caution": "Some of these results are doubtful; see the notes after them.", "structure": {"cell": {"a": 4.476, "b": 33.504, "c": 5.572, "beta": 97}, "sites": [["C", "2e", -0.0459, 0.25, 0.4382], ["C", "4f", 0.0051, 0.1037, 0.8228], ["C", "4f", 0.0814, 0.5738, 0.5751], ["C", "4f", 0.0595, 0.0739, 0.6609], ["C", "4f", 0.1989, 0.6337, 0.2514], ["C", "4f", 0.2852, 0.604, 0.6474], ["C", "4f", 0.3475, 0.6341, 0.4868], ["C", "4f", 0.3024, 0.1931, 0.5708], ["C", "4f", 0.4375, 0.1654, 0.4356], ["H", "4f", 0.0372, 0.5503, 0.6994], ["H", "4f", 0.1198, 0.1038, 1.0049], ["H", "4f", 0.2403, 0.6569, 0.1241], ["H", "4f", 0.3985, 0.604, 0.8305], ["H", "4f", 0.3107, 0.1983, 0.7625], ["N", "4f", 0.1208, 0.2141, 0.4037], ["N", "4f", 0.1443, 0.2011, 0.1763], ["N", "4f", 0.3328, 0.1717, 0.1973], ["Br", "4f", 0.3266, 0.0319, 0.769], ["F", "2e", 0.7048, 0.25, 0.2811], ["F", "2e", 0.8847, 0.25, 0.6649]], "relaxed_in": "r²SCAN+rVV10", "starting_structure": "a measured one from the Crystallography Open Database"}, "values": {"electron_mass_mₑ": 11, "electron_masses_by_direction_mₑ": {"along a": 4.0, "normal to the ab plane": 32, "along b": "over 50"}, "electron_density_of_states_mass_mₑ": 8.9, "effective_density_of_conduction_states_at_300_K_per_cm3": 6.6e+20, "conduction_bottom_at": "Γ", "distance_to_the_next_conduction_band_eV": 0.0, "hole_mass_mₑ": 1.8, "hole_masses_by_direction_mₑ": {"along a": 0.88, "along b": 1.9, "normal to the ab plane": 38}, "hole_density_of_states_mass_mₑ": 2.8, "effective_density_of_valence_states_at_300_K_per_cm3": 1.2e+20, "valence_top_at": "zone-boundary point k = (0.5, 0, −0.5)", "distance_to_the_next_valence_band_eV": 0.0}, "ground_state": {"method": "r²SCAN+rVV10", "program": "dft", "energy_above_hull_meV_per_atom": 369, "magnetic_order": "none"}, "notes_on_the_results": {"notes": ["Electrons, whose edge lies at Γ: 3.98 mₑ along a, 32.5 normal to the ab plane and 330 along b, with a harmonic mean of 10.5. Their density-of-states mass, with all bands and valleys, is 8.87 mₑ. Two bands meet at the edge, to within 5 meV.", "HSE06 puts the conduction bottom at zone-boundary point k = (0.5, 0, 0), so the electrons' masses may differ from these.", "A check of the slopes at some points suggests that the interpolation makes the holes about 8% too heavy."]}, "run_times": {"this_property": ["r²SCAN+rVV10 single point with band energies, 7 runs (74 atoms, 20 k-points): from 14 s (bands at 1 k-point) to 3.0 min (bands at 320 k-points) on 16 vCPUs (Intel Xeon), summing to 9.0 min.", "BoltzTraP2, band interpolation and Boltzmann transport (74 atoms, 6 bands, 504 irreducible k-points): 11 s on 4 vCPUs (AMD EPYC).", "Together these used 2.4 vCPU-hours."]}}